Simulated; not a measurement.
{"property": "migration barrier of a dopant or an impurity", "host": "GeO2", "host_structure": "rutile", "guest": "Mg", "defect": "interstitial Mg", "charge": 2, "unpaired_electrons": 0, "choice_of_charge": "Only this charge was tried. It needn't be the stable one at a given Fermi level.", "definition": "The highest point of the lowest path that was found on which the guest can travel without end in at least one direction, counted from the defect's lowest form (a form is a relaxed local minimum), at a fixed charge and spin. As for diffusion in equilibrium, the path needn't pass through that form, though a guest that starts there has to get out of it first. The guest may take a host atom's site while that atom stays beside it (within 3.3 Å for the lowest form, unless the path has a lower one, and about 4.7 Å on the way, or 0.3 Å more in the larger cell). It leaves out the energy to form the defect, and any trapping at others.", "method": "Plane-wave PAW DFT in our DFT code, on the host's r²SCAN lattice, with the supercell fixed and all atoms free. Forms were relaxed from many starts and joined by climbing-image elastic bands, in r²SCAN at 420 eV, in 96 sites with one mean-value k-point. The search then went on from its low forms and hops in 288 sites with one mean-value k-point. In all it took 64 relaxations and 48 bands in r²SCAN. r²SCAN's barrier is from single points on the deciding structures, at 520 eV with 2×2×2 k-points. HSE06's adds to each of those the change from r²SCAN to HSE06 in the 96-site cell, where both relaxed the forms and the bands. HSE06 had no search of its own. The barrier has no spin polarisation. Single points at 420 eV, with the searches' k-points, then tested the lowest form and the highest saddle against r²SCAN's triplet and, if that lay under 2.5 eV above, against a start with opposite spins. Warnings about magnetism can come from those. A charged cell has a uniform background, and no correction, which would nearly cancel in a barrier. There is no zero-point, thermal, spin–orbit or added dispersion term.", "known_errors": "Against measured barriers of interstitials, r²SCAN missed 13 in covalent semiconductors, mostly silicon, by 0.11 eV on average (at worst 0.75 too low); 5 of H, Li and He in TiO₂, SnO₂ and In₂O₃ by 0.42 eV on average (at worst 1.15 too low); and 10 loosely measured ones, most in nitrides, by 0.43 eV on average (at worst 1.15 too low). HSE06 did about as well. None was of a halogen or in HfO₂, ZrO₂ or Al₂O₃, and a measured barrier can include trapping or be along a harder direction. The search can miss a lower form or path. A second one, with other random starts and twice the effort, moved 3 of 97 barriers by over 0.1 eV. VASP, on the same structures, came within 0.02 eV of 18 r²SCAN barriers of closed-shell defects in hosts with a gap, on average, and 0.11 at worst.", "migration_barrier_eV": {"r2SCAN": 0.39, "HSE06": 0.36}, "r2SCAN_barrier_is_for_travel": "along [0 0 1]", "directions": {"about": "These are r²SCAN's as relaxed, and those by extent count from form A. Directions and planes are in the conventional cell, and stand for their equivalents, which together may span more dimensions than one path does. All but the lowest had a lighter search, and so are upper bounds.", "r2SCAN_barriers_by_extent_of_travel_eV": {"along [0 0 1]": 0.39, "in all three dimensions": 2.37}}, "path": {"about": "Structures and energies here are r²SCAN's as relaxed, before the final single points, and energies count from form A. A letter stands for all of a form's copies by symmetry, and a hop may be taken either way. Up to five of the lowest forms are listed, with those on the path. Other atoms than those named may lie well off their sites.", "forms": {"A": {"r2SCAN_energy_eV": 0.0, "is": "Mg between the sites. Nearest to the guest are 6 O at 1.84 to 2.04 Å."}, "B": {"r2SCAN_energy_eV": 0.88, "is": "Mg between the sites. Nearest to the guest are 4 O at 1.82 to 1.92 Å."}, "C": {"r2SCAN_energy_eV": 1.12, "is": "Mg 0.5 Å from a site of Ge, with a displaced Ge atom 2.6 Å from it. Nearest to the guest are 3 O at 1.83 to 1.86 Å and 2 O at 2.20 Å."}, "D": {"r2SCAN_energy_eV": 1.55, "is": "Mg on a site of Ge, with a displaced Ge atom 3.3 Å from it. Nearest to the guest are 6 O at 1.98 to 2.03 Å."}, "E": {"r2SCAN_energy_eV": 1.64, "is": "Mg on a site of Ge, with a displaced Ge atom 2.8 Å from it. Nearest to the guest are 6 O at 1.90 to 2.23 Å."}}, "hops": [{"hop": 1, "between": ["A", "A"], "largest_moves": "Mg by 1.4 Å", "r2SCAN_energies_along_it_eV": [0.0, 0.19, 0.39, 0.19, 0.0], "is_the_highest": true}], "a_sequence_of_hops_that_repeats": [1], "at_the_highest_saddle": "Nearest to the guest are 4 O at 1.86 Å."}, "r2SCAN_as_relaxed_by_sites_in_the_supercell_eV": {"96": 0.41, "288": 0.39, "96, for the larger cell's form and saddle": 0.41}, "structures": {"about": "The cells are the host's r²SCAN ones. The atoms are those within 4.5 Å of the guest, in Å from it, as r²SCAN relaxed them. The saddle needn't lie beside the lowest form.", "space_group": "P4_2/mnm (136)", "conventional_cell_ang": [[4.41, 0.0, 0.0], [0.0, 4.41, 0.0], [0.0, 0.0, 2.87]], "supercell_ang": [[8.821, 8.821, 8.609], [8.821, -8.821, -8.609], [-8.821, 8.821, -8.609]], "lowest_form": ["Mg 0.00 0.00 0.00", "O -0.96 -1.57 0.00", "O 0.96 1.57 0.00", "O 1.32 -0.78 1.33", "O -1.32 0.78 1.33", "O 1.32 -0.78 -1.33", "O -1.32 0.78 -1.33", "Ge -2.52 0.03 0.00", "Ge 2.52 -0.03 0.00", "Ge -0.04 -2.39 1.44", "Ge 0.04 2.39 1.44", "Ge -0.04 -2.39 -1.45", "Ge 0.04 2.39 -1.45", "O -0.88 3.12 0.00", "O 0.88 -3.12 0.00", "O 0.85 1.38 2.82", "O -0.85 -1.38 2.82", "O -0.85 -1.38 -2.82", "O 0.85 1.38 -2.82", "O -3.12 -0.86 1.44", "O 3.12 0.86 1.44", "O -3.12 -0.86 -1.45", "O 3.12 0.86 -1.45", "Ge -2.19 -0.01 2.85", "Ge 2.19 0.01 2.85", "Ge -2.19 -0.01 -2.85", "Ge 2.19 0.01 -2.85", "O -3.62 1.42 0.00", "O 3.62 -1.42 0.00", "O -1.37 -3.65 1.44", "O 1.37 3.65 1.44", "O 1.37 3.65 -1.44", "O -1.37 -3.65 -1.44", "O -0.88 3.07 2.86", "O 0.88 -3.07 2.86", "O -0.88 3.07 -2.86", "O 0.88 -3.07 -2.86"], "highest_saddle": ["Mg 0.00 0.00 0.00", "O 0.89 1.49 -0.68", "O -0.89 -1.49 -0.68", "O 1.49 -0.89 0.68", "O -1.49 0.89 0.68", "O 0.81 1.35 2.05", "O -0.81 -1.35 2.05", "O -1.35 0.81 -2.05", "O 1.35 -0.81 -2.05", "Ge -0.05 -2.50 0.73", "Ge 0.05 2.50 0.73", "Ge 2.50 -0.05 -0.73", "Ge -2.50 0.05 -0.73", "Ge -2.27 0.01 2.14", "Ge 2.27 -0.01 2.14", "Ge 0.01 2.27 -2.15", "Ge -0.01 -2.27 -2.15", "O 3.13 0.87 0.71", "O -3.13 -0.87 0.71", "O -0.87 3.13 -0.72", "O 0.87 -3.13 -0.72", "O 0.87 -3.10 2.16", "O -0.87 3.10 2.16", "O 3.10 0.87 -2.16", "O -3.10 -0.87 -2.16", "O -1.35 0.85 3.54", "O 1.35 -0.85 3.54", "O 0.85 1.35 -3.54", "O -0.85 -1.35 -3.54", "O -1.41 -3.66 0.72", "O 1.41 3.66 0.72", "O 3.66 -1.41 -0.72", "O -3.66 1.41 -0.72", "Ge -0.01 -2.19 3.57", "Ge 0.01 2.19 3.57", "Ge -2.19 0.01 -3.57", "Ge 2.19 -0.01 -3.57", "O -3.59 1.36 2.14", "O 3.59 -1.36 2.14", "O -1.36 -3.59 -2.14", "O 1.36 3.59 -2.14"]}, "warnings_in_any_run_including_those_set_aside": {"cutoff_below_recommended": "The cutoff of 420 eV is below the recommended 500 eV.", "neb_end_point": "The last end point is at least 0.056 eV higher than another geometry on the same side of the energy maximum, so the barrier from this end point is underestimated.", "lost_moment": "An atom or the cell lost its initial magnetic moment."}, "run_times": ["a first look at one charge, with several r²SCAN relaxations side by side, in our DFT code (97 atoms): 159 s on 16 vCPUs (AMD EPYC).", "a stretch of the search, which is many r²SCAN relaxations and elastic bands, in our DFT code, 2 runs (97 to 289 atoms): 3,010 to 3,746 s each on 16 vCPUs (AMD EPYC).", "r²SCAN single point, in our DFT code, 2 runs (97 atoms): 18 to 19 s each on 16 vCPUs (AMD EPYC).", "r²SCAN single point, at the higher cutoff and on the finer mesh, in our DFT code, 2 runs (289 atoms): 366 to 377 s each on 16 vCPUs (AMD EPYC).", "relaxations in r²SCAN and then in HSE06, in our DFT code (97 atoms): 76 s on 16 vCPUs (AMD EPYC).", "elastic bands in r²SCAN and then in HSE06, with their ends' relaxations, in our DFT code (97 atoms): 250 s on 16 vCPUs (AMD EPYC).", "HSE06 single point, in our DFT code (97 atoms): 53 s on 16 vCPUs (AMD EPYC).", "r²SCAN single points that test a closed shell against spin-polarised states, in our DFT code, 3 runs (97 to 289 atoms): 46 to 369 s each on 16 vCPUs (AMD EPYC, Intel Xeon)."]}